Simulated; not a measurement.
{"formula": "CsI", "space_group": "Pm-3m", "property": "the optical frequencies, with the atoms that move in each", "method": {"name": "lattice dynamics at Γ, starting from the crystal as relaxed in RPBE", "program": "our DFT code", "run_in": "RPBE", "as_run": ["Our DFT code calculated the vibrations at Γ by perturbation theory in RPBE, for the relaxed crystal."], "in_general": "The harmonic frequencies at the zone centre of the primitive cell are calculated in the ground state's own method and magnetic order, for a metal or an insulator. They leave out the longitudinal shift, anharmonicity and the rest of the zone, so they can't show that a crystal is stable. Against 15 or more crystals' measurements, r²SCAN's and HSE06's highest frequency was typically 2 or 3% off, more if soft. Our DFT code gives the force constants, or VASP the forces on displaced atoms, from which our own scripts take them. The scripts impose the crystal's symmetry and the acoustic sum rule, and find the modes."}, "notes": ["Our DFT code calculated the vibrations at Γ by perturbation theory in RPBE, for the relaxed crystal."], "values": {"lowest_optical_vibration_at_Γ_in_cm⁻¹": 31, "highest_vibration_at_Γ_without_the_longitudinal_shift_in_cm⁻¹": 31}, "structure": {"cell": {"a": 4.869}, "sites": [["Cs", "1a", 0, 0, 0], ["I", "1b", 0.5, 0.5, 0.5]], "relaxed_in": "RPBE", "starting_structure": "a measured one from the Crystallography Open Database"}, "notes_on_the_results": {"notes": ["Optical vibrations at Γ in cm⁻¹: 31 (×3). Its kinetic energy is 51% I and 49% Cs. In a polar crystal these are the transverse frequencies.", "Each element's frequency in cm⁻¹, if one of its atoms moved in every primitive cell, all in step, with the other atoms held, as a root mean square over sites and directions: Cs 22 and I 22. The root mean square of all the frequencies at Γ, with the three acoustic ones as zero, is 22 cm⁻¹."]}, "run_times": {"this_calculation": ["Our DFT code, RPBE DFPT Γ-point phonons with their ground state (2 atoms, 5×5×5 k-mesh): 3 s on 4 vCPUs (Intel Xeon)."]}}